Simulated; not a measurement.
{"formula": "Lu2Si2O7", "space_group": "P4_32_12", "property": "effective masses", "method": {"name": "r²SCAN without spin–orbit coupling or phonons, as the bare bands' conductivity masses, averaged over each edge's carriers at 300 K", "program": "The DFT code and BoltzTraP2 26.3.1"}, "notes": ["A carrier's mass is the harmonic mean over directions.", "The distance to the next band is the least at one k-point, among the states within 0.1 eV of the edge.", "r²SCAN puts lutetium's filled 4f level too high, so it may form the valence top here or mix into it, where a real crystal's doesn't.", "The remaining notes are on the crystal's structure and ground state.", "A real form can lie above another if it is made at high pressure or temperature. DFT can also misrank two forms, as r²SCAN puts rutile above anatase, and hcp Co above bcc.", "The gap in r²SCAN is typically 20 to 30% too narrow, by our tests."], "caution": "Some of these results are doubtful; see the notes after them.", "structure": {"cell": {"a": 6.556, "c": 11.953}, "sites": [["Lu", "8b", 0.1248, 0.3523, 0.3841], ["Si", "8b", 0.0987, 0.1528, 0.8721], ["O", "4a", 0.185, 0.185, 0], ["O", "8b", 0.0286, 0.0683, 0.6248], ["O", "8b", 0.0536, 0.6649, 0.3239], ["O", "8b", 0.1385, 0.3058, 0.2017]], "relaxed_in": "r²SCAN", "starting_structure": "a measured one from the Crystallography Open Database"}, "values": {"electron_mass_mₑ": 0.5, "electron_masses_by_direction_mₑ": {"in the ab plane": 0.55, "along c": 0.42}, "electron_density_of_states_mass_mₑ": 0.49, "effective_density_of_conduction_states_at_300_K_per_cm3": 8.5e+18, "conduction_bottom_at": "Γ", "distance_to_the_next_conduction_band_eV": 0.4, "hole_mass_mₑ": 6.8, "hole_masses_by_direction_mₑ": {"in the ab plane": 4.9, "along c": 32}, "hole_density_of_states_mass_mₑ": 19, "effective_density_of_valence_states_at_300_K_per_cm3": 2.2e+21, "valence_top_at": "X", "distance_to_the_next_valence_band_eV": 0.0}, "ground_state": {"method": "r²SCAN", "program": "dft", "energy_above_hull_meV_per_atom": 9, "magnetic_order": "none"}, "notes_on_the_results": {"notes": ["Two bands meet at the valence top.", "The remaining notes are on the crystal's structure and ground state.", "The crystal lies 9 meV per atom above another structure of this formula, a measured one (COD 8100597) in space group C2/m."], "on_the_method": {"known_error": "We have no test on bands as narrow as its holes', whose masses depend strongly on the functional, and whose real carriers often hop as small polarons, while in our tests the electrons' masses of 12 semiconductors were 8% off HSE06's."}}, "run_times": {"this_property": ["r²SCAN single point with band energies, 6 runs (44 atoms, 16 k-points): from 31 s (bands at 18 k-points) to 7.8 min (bands at 320 k-points) on 16 vCPUs (AMD EPYC), summing to 22 min.", "r²SCAN single point with band energies (44 atoms, 16 k-points, bands at 1 k-point): 36 s on 4 vCPUs (AMD EPYC).", "BoltzTraP2, band interpolation and Boltzmann transport (44 atoms, 18 bands, 238 irreducible k-points): 7 s on 4 vCPUs (Intel Xeon).", "Together these used 5.8 vCPU-hours."]}}